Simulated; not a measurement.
{"formula": "Y3Au2Si3", "space_group": "Cmcm", "property": "magnetic ground state among collinear orders", "method": {"name": "r²SCAN", "program": "dft", "known_error": "On metals with no moment on V to Ni or in an f shell in our tests, it told rightly whether a magnet has a net moment or is an antiferromagnet in 4 of 7, gave moments to 7 of 18 that have no magnetic order, and made weak magnets' moments several times too large. Its competing phases and elements may have used any of our builds. Put on one zero, their energies agreed within 0.13 meV per atom in nine of ten, but about one magnetic run in fifty ended in another state."}, "notes": ["The moments are spins alone, and a site's is that within a sphere whose radius is about 0.4 of its atom's shortest bond.", "A label such as Y1 counts that element's sites, in the structure's order.", "The values with spin–orbit coupling rest on a further run, with no atom moved and the spins started along c. All the others leave it out.", "The polarisation is averaged over about 0.1 eV.", "r²SCAN can give a metal moments that are too large, or that the real one lacks, and can choose the wrong order."], "caution": "Some of these results are doubtful; see the notes after them.", "values": {"magnetic_order": "ferromagnetic", "kind_of_order_is_decided_in_this_method": false, "net_moment_μB_per_formula_unit": 1.09, "magnetisation_T": 0.079, "site_moments_μB": {"Y1": 0.19, "Y2": 0.1}, "spin_polarisation_at_fermi_level_percent": 22, "with_spin_orbit": {"sizes_of_spin_moments_μB": {"Y": 0.13}, "net_spin_moment_μB_per_formula_unit": 1.05}, "without_it_on_the_same_k_points": {"sizes_of_spin_moments_μB": {"Y": 0.13}, "net_spin_moment_μB_per_formula_unit": 1.06}, "list_of_orders": [{"order": "parallel spins", "energy_meV_per_magnetic_atom": 0}, {"order": "spins opposed in half of the Y1–Y1 pairs at 7.63 Å", "energy_meV_per_magnetic_atom": 1.9}, {"order": "spins opposed in all of the Y1–Y1 pairs at 7.63 Å", "energy_meV_per_magnetic_atom": 5.2}, {"order": "no moments", "energy_meV_per_magnetic_atom": 34}]}, "structure": {"cell": {"a": 4.272, "b": 10.645, "c": 14.199}, "sites": [["Y", "4c", 0, 0.1312, 0.25], ["Y", "8f", 0, 0.416, 0.1152], ["Au", "8f", 0, 0.2931, 0.5948], ["Si", "4c", 0, 0.8413, 0.25], ["Si", "8f", 0, 0.1006, 0.0398]], "relaxed_in": "r²SCAN", "starting_structure": "a calculated one from the Alexandria database"}, "ground_state": {"method": "r²SCAN", "program": "dft", "energy_above_hull_meV_per_atom": 52}, "notes_on_the_results": {"notes": ["By their coarse meshes of k-points, the list's energies can be several meV off.", "The magnetic order is undecided, since the lowest states are too close to rank with confidence. One of them has opposed spins and no net moment, and the values are for another.", "This is the lowest state found from ten collinear starts. The list's distances and energies, per Y, are from rougher runs with fewer k-points, on the structure relaxed from parallel spins. With the full k-points, and relaxed only where that promised a gain, the best other state lies 1.4 meV per Y higher."]}}